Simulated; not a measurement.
{"material": "amorphous Si₅₆Zr₂₄Al₂₀ oxynitride with 50% N", "nominal_atomic_percent": {"Al": 7.94, "N": 30.16, "O": 30.16, "Si": 22.22, "Zr": 9.52}, "how_its_cells_were_made": "The learned potential PET-MAD-S 1.6 cooled 6 melts of about 99 atoms (starting temperature 3900 to 4200 K) at 85 to 92 K/ps, with its pressure corrected to DFT's, to 45% of their starting temperature, and then to 300 K in a few ps. VASP, in r²SCAN+rVV10 without spin, then relaxed each glass's atoms and volume at 0 K. Springs kept the hot anions from pairing. So fast a quench leaves more disorder than a real glass has, and the composition may really crystallise or unmix.", "cell": "Number 4 of 6. One cell's values scatter about the glass's.", "atoms_in_the_cell": {"Al": 8, "N": 30, "O": 31, "Si": 22, "Zr": 10}, "structure": {"method": "A learned potential's quench, last relaxed in r²SCAN+rVV10 by our DFT code.", "cubic_cell_side_angstrom": 10.514, "positions_angstrom": {"Al": [[7.1, 7.56, 3.71], [4.14, 5.7, 5.98], [6.44, 3.6, 9.27], [4.53, 0.09, 7.9], [9.08, 2.73, 10.19], [0.06, 6.57, 7.43], [6.65, 8.9, 1.08], [4.21, 0.06, 4.7]], "N": [[1.55, 7.79, 6.93], [6.13, 0.29, 8.78], [2.36, 8.61, 0.53], [8.29, 1.02, 3.96], [6.83, 7.99, 5.48], [0.76, 6.01, 0.41], [5.11, 8.32, 0.12], [0.56, 4.95, 8.22], [2.68, 4.09, 9.87], [0.68, 5.17, 5.6], [1.07, 1.53, 3.85], [0.44, 9.34, 4.1], [9.46, 7.72, 6.25], [4.46, 3.87, 2.89], [7.78, 0.39, 6.49], [7.07, 3.28, 2.75], [3.68, 1.75, 8.13], [5.16, 4.97, 9.26], [7.85, 7.68, 0.27], [10.07, 8.84, 0.54], [2.96, 6.68, 9.12], [4.4, 7.29, 6.81], [5.59, 1.71, 4.83], [4.03, 0.35, 0.17], [3.15, 10.36, 3.0], [3.01, 3.14, 4.97], [3.36, 9.31, 8.49], [3.46, 6.22, 1.31], [3.14, 4.61, 7.15], [0.41, 3.03, 10.37]], "O": [[6.81, 0.1, 0.84], [1.56, 4.27, 3.08], [6.18, 5.4, 1.07], [2.73, 2.2, 1.34], [1.1, 0.11, 9.59], [3.33, 5.81, 4.45], [0.96, 0.28, 1.68], [2.9, 0.73, 5.72], [8.49, 1.57, 9.04], [7.19, 7.38, 8.11], [9.76, 3.51, 3.48], [9.19, 2.12, 1.51], [10.35, 6.22, 3.5], [6.96, 5.85, 3.57], [4.37, 8.72, 4.48], [10.05, 7.57, 8.82], [8.62, 8.25, 3.21], [8.69, 5.29, 1.67], [5.67, 2.48, 10.42], [2.12, 7.67, 3.21], [8.77, 9.63, 8.68], [5.5, 4.61, 5.7], [1.12, 2.63, 6.63], [6.34, 3.26, 7.53], [5.98, 8.32, 2.6], [7.81, 3.1, 5.52], [5.12, 1.4, 2.31], [8.0, 4.04, 9.82], [10.47, 10.49, 6.4], [5.04, 9.99, 6.33], [7.87, 5.52, 6.54]], "Si": [[3.13, 4.32, 3.8], [1.36, 4.26, 6.88], [1.39, 10.46, 3.31], [3.53, 5.09, 8.76], [9.02, 8.41, 9.79], [5.23, 8.42, 5.86], [0.94, 4.61, 9.88], [0.2, 4.74, 4.05], [0.95, 9.68, 0.45], [3.76, 9.2, 10.14], [7.34, 1.5, 5.32], [5.8, 0.85, 10.35], [6.97, 4.21, 6.32], [7.86, 7.19, 6.62], [3.69, 0.91, 1.79], [3.06, 7.78, 7.79], [5.56, 2.64, 3.3], [7.22, 4.96, 2.26], [1.85, 1.93, 5.29], [7.74, 0.41, 8.19], [8.48, 2.37, 2.98], [2.26, 6.82, 0.22]], "Zr": [[9.64, 7.03, 1.7], [2.43, 1.93, 9.67], [4.36, 2.76, 6.5], [6.19, 6.77, 9.76], [1.02, 7.47, 4.8], [4.31, 4.47, 0.9], [9.07, 9.7, 4.99], [0.69, 2.55, 2.02], [0.39, 9.42, 7.83], [3.84, 8.01, 2.43]]}}, "density": {"method": "The volume that VASP's r²SCAN+rVV10 gave after the learned potential's quench.", "known_error": "It was 4% from the measured density (root mean square) in 45 oxide glasses and dense films.", "g_per_cm3": 3.8}, "thermal_conductivity": {"method": "Calculated by the harmonic theory of Allen and Feldman, in r²SCAN+rVV10 without spin, by our plane-wave PAW DFT code. That relaxed the cell's atoms again at its volume, to 0.003 eV/Å, and found its force constants by perturbation theory, at 500 eV and Γ. They were interpolated to 4×4×4 wavevectors, with the long-ranged forces of the Born charges. A mode's diffusivity sums its couplings to the others by the heat flux, and we gave that sum's delta function a Gaussian's standard deviation of 1.5 meV, which is four spacings of the lower half of the modes. The modes have Bose–Einstein statistics, and the structure is frozen at every temperature. Anharmonicity, the long free paths of sound waves, any electrons' heat and a film's interfaces are left out.", "known_error": "It usually reads low, and it failed its check on films. For about 55 bulk oxide glasses at room temperature, it gave a median 0.8 of the measured value, and 0.65 to 1.1 for eight in ten. About a quarter of those were measured as diffusivities, which we multiplied by our own heat capacities. For 19 oxide and nitride films the median was 0.8 too, but that range was 0.5 to 1.6, and it predicted the changes between one laboratory's films no better than assuming none. In–Zn and In–Ga–Zn oxides read 0.45 to 0.75, and no oxide of Hf or Zr could be checked. Other temperatures are nearly unchecked, and the cold values can be much lower still, as Si₃N₄'s was at 100 K.", "at_300_k_w_per_m_k": 0.985, "along_x_y_and_z_at_300_k_w_per_m_k": [0.938, 0.968, 1.05], "by_temperature_w_per_m_k": {"100 K": 0.395, "150 K": 0.609, "200 K": 0.771, "250 K": 0.893, "300 K": 0.985, "400 K": 1.11, "500 K": 1.18, "600 K": 1.23}}, "dielectric_response": {"method": "Perturbation theory in r²SCAN+rVV10 by our DFT code, on a shifted 2×2×2 mesh, with the ions' part from the harmonic modes at Γ. One soft mode can dominate that part in a cell.", "known_error": "These weren't themselves checked against measurements. In 356 oxide cells both constants were a median 2% above those of a method in VASP, whose static constant erred by about 25% against measured oxides. That one was 1.6 to 1.8 times too high for five of nine films with much La or Zr, and only 0.4 to 0.6 of the four highest measured constants, those of Nb₂O₅, SrTa₂O₆, LaLuO₃ and a bismuth borate.", "electronic_dielectric_constant": 4.22, "static_dielectric_constant": 13.4, "mean_born_charges_e": {"Al": 2.8, "N": -2.61, "O": -2.13, "Si": 3.36, "Zr": 4.8}}, "run_times": ["r²SCAN+rVV10 relaxation, perturbation theory with a field and Allen–Feldman sums in our DFT code (101 atoms): 383 s on 16 vCPUs (AMD EPYC)."]}